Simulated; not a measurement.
{"formula": "VNi6", "space_group": "R-3m", "property": "orbital make-up of the electronic states", "method": {"name": "r²SCAN, with Löwdin's projections of the states", "program": "our DFT code", "known_error": "In our tests on 61 crystals, our DFT code and VASP agreed within 0.05 eV on a centre and 1 point on a share nine times in ten, but another choice of orbitals often changes a share by 10 to 60% of itself, and typically moves a centre by 0.1 eV, or by 0.3 for an early metal's d and 0.7 for a metal's p."}, "notes": ["Our DFT code projects the states on free atoms' orbitals, made orthogonal by Löwdin's method, and our own script averages over energy, so counts and shares are approximate.", "A shell's centre is the mean energy of the middle 80% of its filled states, over all its element's atoms, and its marks are the means around their 10% and 90% points. Its count includes its share of the bonds, so a formally empty shell has one too.", "Energies are from the Fermi level, and states are counted down to −12 eV, or −17 for V 3d. A shell may have gaps between its marks, so its centre is a mean and needn't be a level. Weight in a distant band can pull a mark far out, and the centre too.", "Densities of states are of both spins, and are converged to about 5%, except beside narrow peaks and in dips. Those at the Fermi level are averaged over about 0.1 eV, so beside a steep edge they take in its tail.", "The rest of the states lies in shells that aren't named, such as most elements' outer s, or in no orbital, as between the atoms. Most metals' empty p shells aren't projected on, so their neighbours' counts and shares take in part of that weight."], "values": {"filled_shells": {"V 3d": {"electrons_per_atom": 3.9, "centre_eV": -2.73, "lower_mark_eV": -4.6, "upper_mark_eV": -0.5}, "Ni 3d": {"electrons_per_atom": 8.8, "centre_eV": -1.98, "lower_mark_eV": -3.9, "upper_mark_eV": -0.5}}, "states_at_the_fermi_level_per_eV_per_atom": 0.92, "mean_states_per_eV_per_atom_in_ranges_from_the_fermi_level": {"−1.5 to 0 eV": 2.27, "−0.3 to 0 eV": 1.25, "0 to 0.3 eV": 0.69, "0 to 1.5 eV": 0.91}, "shares_at_the_fermi_level_percent": {"Ni 3d": 72, "V 3d": 18, "the rest": 10}, "states_at_the_fermi_level_per_eV_per_atom_of_its_element": {"V 3d": 1.12, "Ni 3d": 0.77}}, "structure": {"cell": {"a": 3.933, "c": 16.836}, "sites": [["V", "3a", 0, 0, 0], ["Ni", "6c", 0, 0, 0.142], ["Ni", "6c", 0, 0, 0.2876], ["Ni", "6c", 0, 0, 0.431]], "relaxed_in": "r²SCAN", "starting_structure": "a calculated one from the Alexandria database"}, "ground_state": {"method": "r²SCAN", "program": "our DFT code", "energy_above_hull_meV_per_atom": 117, "magnetic_order": "none"}, "notes_on_the_results": {"notes": ["Within 1.5 eV of the Fermi level the density of states, per eV and atom and averaged over about 0.1 eV, is highest (4.45) at −0.70 eV. It stays above half of that from −1.08 to −0.48 eV. Within 1.5 eV of the Fermi level it is lowest (0.63) at the upper end of that range."]}, "run_times": {"this_property": ["Our DFT code, r²SCAN single point with density of states (7 atoms, 11×11×11 k-mesh, 20×20×20 k-mesh for the density of states): 37 s on 16 vCPUs (Intel Xeon)."]}}